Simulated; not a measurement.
{"formula": "Ni5ZnAl2", "space_group": "I4/mmm", "property": "electric field gradients and quadrupole couplings", "method": {"name": "r²SCAN", "program": "our DFT code", "known_error": "In our tests on 74 crystals, 83 quadrupole couplings of various elements lay typically 10% from the measured ones, and within 25% four times in five, though small ones can be far off."}, "notes": ["The gradients are for atoms at rest. Vzz is the tensor's principal value of largest size. A coupling is the size of eQVzz/h, for the isotope's tabulated quadrupole moment Q (Stone, IAEA, INDC(NDS)-0833, 2021). A site's number counts its element's sites in the structure's order."], "caution": "Some of these results are doubtful; see the notes after them.", "values": {"sites": {"Ni1": {"Vzz_1e21_V_per_m2": 0.92, "asymmetry": 0.0, "isotope": "61Ni", "quadrupole_coupling_size_MHz": 3.59, "highest_NQR_line_MHz": 1.8}, "Ni2": {"Vzz_1e21_V_per_m2": -1.2, "asymmetry": 0.26, "isotope": "61Ni", "quadrupole_coupling_size_MHz": 4.71, "highest_NQR_line_MHz": 2.38}, "Zn": {"Vzz_1e21_V_per_m2": 1.09, "asymmetry": 0.0, "isotope": "67Zn", "quadrupole_coupling_size_MHz": 3.2, "highest_NQR_line_MHz": 0.961}, "Al": {"Vzz_1e21_V_per_m2": -0.07, "asymmetry": 0.0, "Vzz_axis": "along c (towards a neighbouring Ni)", "isotope": "27Al", "quadrupole_coupling_size_MHz": 0.232, "highest_NQR_line_MHz": 0.069}}}, "structure": {"cell": {"a": 4.089, "c": 10.834}, "sites": [["Ni", "2a", 0, 0, 0], ["Ni", "8g", 0, 0.5, 0.1248], ["Zn", "2b", 0, 0, 0.5], ["Al", "4e", 0, 0, 0.2453]], "relaxed_in": "r²SCAN", "starting_structure": "a calculated one from the Alexandria database"}, "ground_state": {"method": "r²SCAN", "program": "our DFT code", "energy_above_hull_meV_per_atom": 54, "magnetic_order": "none"}, "notes_on_the_results": {"notes": ["By Löwdin's projections, Al's p orbital along the axis of Vzz holds 0.96 electrons, and the two across it 0.84 each on average. These counts move charge from anions to cations, so they compare only between sites with like neighbours, and to about 0.03 electron. In our tests an imbalance of under 0.2 electron followed the gradient poorly.", "The gradient at Ni1 and Ni2 is less sure than the known error says. In our repeats of gradients over 0.3 × 10²¹ V/m² that passed our other checks, our DFT code's and VASP's sizes differed by over a quarter at 17 of 48 sites of Ni and 12 of 44 of Ir, against 4% of all others.", "At Ni1, Ni2 and Zn, a coarser mesh of k-points may change the gradient by up to a quarter, or by 0.04 × 10²¹ V/m² where it is small."]}, "run_times": {"this_property": ["Our DFT code, r²SCAN single point with electric field gradients (8 atoms, 4,608 k-points): 29 s on 16 vCPUs (Intel Xeon).", "Our DFT code, r²SCAN single point with electric field gradients (8 atoms, 2,048 k-points): 45 s on 4 vCPUs (Intel Xeon).", "Our DFT code, r²SCAN single point (8 atoms, 972 k-points): 36 s on 4 vCPUs (Intel Xeon).", "Together these used 13 vCPU-minutes."]}}